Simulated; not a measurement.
{"formula": "Rb3H2I3", "space_group": "P-1", "property": "spin–orbit splittings at the band edges", "method": {"name": "r²SCAN with spin–orbit coupling", "program": "dft", "known_error": "In our tests on 11 semiconductors with no atom heavier than tellurium, r²SCAN's split-off energies were typically 5% under the measured ones (in Carrier and Wei, arXiv:cond-mat/0403409), while its gaps are usually too narrow, and its spin splittings have had only one test against measurement (Sakano et al., arXiv:1205.3005)."}, "notes": ["The bands, and so the gap, were made self-consistent with spin–orbit coupling, with no atom moved.", "The crystal has an inversion, which with time reversal keeps every level twofold, so no band's spins are split.", "Coordinates of k are in the reciprocal axes of the conventional cell.", "The remaining notes are on the crystal's structure and ground state.", "The gap in r²SCAN+rVV10 is typically 20 to 30% too narrow, by our tests.", "With spin–orbit coupling a gap in r²SCAN+rVV10 is usually too narrow, so it needn't be nearer the real one than the gap without."], "values": {"r²SCAN_gap_without_the_coupling_eV": 4.47, "r²SCAN_gap_with_the_coupling_eV": 4.28, "valence_top_at": "zone-boundary point k = (0, 0.5, −0.5)", "conduction_bottom_at": "Γ", "valence_spin_splitting_meV": 0, "valence_spin_splitting_coefficient_α_eV_Å": 0, "conduction_spin_splitting_meV": 0, "conduction_spin_splitting_coefficient_α_eV_Å": 0}, "structure": {"cell": {"a": 4.608, "b": 6.563, "c": 10.254, "alpha": 103.07, "beta": 101.54, "gamma": 101.2}, "sites": [["Rb", "1a", 0, 0, 0], ["Rb", "2i", 0.1254, 0.6723, 0.3106], ["H", "2i", 0.5, 0.4507, 0.4728], ["I", "1e", 0.5, 0.5, 0], ["I", "2i", 0.2639, 0.8804, 0.6885]], "relaxed_in": "r²SCAN+rVV10", "starting_structure": "a calculated one from the Alexandria database"}, "ground_state": {"method": "r²SCAN+rVV10", "program": "dft", "energy_above_hull_meV_per_atom": 42, "magnetic_order": "none"}, "notes_on_the_results": {"notes": ["Without the coupling, the valence edge at the zone-boundary point k = (0, 0.5, −0.5) has three levels within 176 meV. With it, the second pair of levels there lies 106 meV lower than the first, and the third 235 meV lower. The closest fit to one threefold level has a split-off energy of 133 meV. That doesn't count as a value, since without the coupling another level lies only 200 meV beyond them, and may be among those pairs.", "Without the coupling, the conduction edge isn't a threefold level that lies clear of the other bands, so it gets no split-off energy."]}, "run_times": {"this_property": ["r²SCAN single point (8 atoms, 40 k-points): 14 s on 4 vCPUs (Intel Xeon).", "r²SCAN single point (8 atoms, 140 k-points): 8 s on 16 vCPUs (Intel Xeon).", "r²SCAN single point with band energies (8 atoms, 40 k-points, bands at 101 k-points): 11 s on 16 vCPUs (Intel Xeon).", "r²SCAN single point with band energies (8 atoms, 40 k-points, bands at 29 k-points): 17 s on 4 vCPUs (Intel Xeon).", "r²SCAN+SOC single point with band energies (8 atoms, 40 k-points, with a search for the band edges over many further k-points): 12 s on 16 vCPUs (Intel Xeon).", "Together these used 10 vCPU-minutes."]}}